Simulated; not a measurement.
{"formula": "ZrCoNiIn", "space_group": "F-43m", "property": "magnetocrystalline anisotropy and orbital moments", "method": {"name": "r²SCAN with spin–orbit coupling, by second variation with a local stand-in for r²SCAN's exchange–correlation kernel in the spins' response", "program": "dft", "known_error": "We haven't tested its orbital moments against measurements."}, "notes": ["Orbital moments are means over a site's atoms, within atomic spheres, in second variation, and positive where parallel to the atom's spin.", "The finest k-mesh has 729 points, with 47 empty bands and a smearing of 0.1 eV.", "The remaining notes are on the crystal's structure and ground state.", "r²SCAN can give a metal moments that are too large, or that the real one lacks, and can choose the wrong order."], "values": {"anisotropy_constant_MJ_per_m3": null, "spin_magnetisation_T": 0.37, "orbital_moments_μB": {"spins along a": {"Zr": -0.004, "Co": 0.055, "Ni": 0.032}}}, "structure": {"cell": {"a": 6.3}, "sites": [["Zr", "4a", 0, 0, 0], ["Co", "4c", 0.25, 0.25, 0.25], ["Ni", "4d", 0.75, 0.75, 0.75], ["In", "4b", 0.5, 0.5, 0.5]], "relaxed_in": "r²SCAN", "starting_structure": "a calculated one from the Alexandria database"}, "ground_state": {"method": "r²SCAN", "program": "dft", "energy_above_hull_meV_per_atom": 0, "magnetic_order": "ferromagnetic"}, "notes_on_the_results": {"notes": ["Spin–orbit coupling is added to the collinear state by second variation. In r²SCAN the spin moments within atomic spheres are Zr −0.05, Co 1.58, Ni 0.56 μB.", "The crystal and its order are cubic, so to second order in the coupling no direction is favoured. The fourth-order constant that is left isn't calculated. In a metal it is usually some hundredths of a MJ/m³, but can be much more where an atom has a large orbital moment."]}, "run_times": {"this_property": ["r²SCAN single point with force-theorem magnetic anisotropy (4 atoms, 9×9×9 k-mesh, spin-polarised): 39 s on 4 vCPUs (AMD EPYC)."]}}